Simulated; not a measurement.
{"formula": "VTeO4", "space_group": "P2_1/c", "property": "relaxed structure and formation energy", "method": {"name": "r²SCAN+U+rVV10 (U = 1 eV on V)", "program": "dft", "known_error": "On oxides and halides with a U in our tests, it missed measured formation enthalpies by 0.03 eV per atom and volumes by 2% on average. Its competing phases and elements may have used one too. Put on one zero, their energies agreed within 0.13 meV per atom in nine of ten, but about one magnetic run in fifty ended in another state."}, "notes": ["The values with spin–orbit coupling rest on a further run, with no atom moved and the spins started along c. All the others leave it out.", "The hull is built from a list of measured and predicted phases of these elements, in the same method. Most of those were relaxed by a learned potential and then loosely by DFT, which in a few left the potential's cell as it was.", "The energies of the metals with a U, and of O₂, F₂ and Cl₂, each have a shift that is fitted to measured formation enthalpies.", "A label such as O1 counts that element's sites, in the structure's order.", "The formation energy is relative to V's fitted energy, trigonal Te and O₂'s fitted energy.", "A real form can lie above another if it is made at high pressure or temperature. DFT can also misrank two forms, as r²SCAN puts rutile above anatase, and hcp Co above bcc.", "In our tests on six oxides and oxyhalides of Ti or V with one d electron, the gap in r²SCAN with a U was 0.1 to 0.7 eV too narrow in three, but about 0.8 too wide in the three whose measured gaps are only 0.1 to 0.2 eV.", "r²SCAN+U+rVV10 can choose the wrong magnetic order, or give one to a crystal that really has none.", "A U can give moments to a compound with one d electron that really has none, as it does the metal SrVO₃, and VO₂, whose ions really pair."], "caution": "Some of these results are doubtful; see the notes after them.", "structure": {"cell": {"a": 4.27, "b": 13.406, "c": 5.423, "beta": 91.14}, "sites": [["V", "4e", 0.1684, 0.1597, 0.1642], ["Te", "4e", 0.4538, 0.6096, 0.8558], ["O", "4e", 0.2118, 0.6638, 0.3266], ["O", "4e", 0.2465, 0.0797, 0.8762], ["O", "4e", 0.2939, 0.2223, 0.4835], ["O", "4e", 0.3169, 0.0466, 0.3704]], "relaxed_in": "r²SCAN+U+rVV10 (U = 1 eV on V)", "before_relaxation": {"source": "a measured one from the Crystallography Open Database", "space_group": "P2_1/c", "cell": {"a": 4.379, "b": 13.502, "c": 5.446, "beta": 91.72}, "sites": [["V", "4e", 0.18, 0.1604, 0.161], ["Te", "4e", 0.4589, 0.6091, 0.8572], ["O", "4e", 0.187, 0.667, 0.326], ["O", "4e", 0.249, 0.08, 0.87], ["O", "4e", 0.308, 0.223, 0.488], ["O", "4e", 0.332, 0.048, 0.38]]}}, "values": {"formation_energy_eV_per_atom": -1.822, "energy_above_hull_meV_per_atom": 15, "band_gap_eV": 2.0, "gap_is_direct": false, "least_direct_gap_eV": 2.07, "density_g_per_cm3": 5.19, "volume_Å3_per_atom": 12.93, "magnetic_order": "ferromagnetic", "kind_of_order_is_decided_in_this_method": false, "net_moment_μB_per_formula_unit": 1.0, "formation_energy_with_spin_orbit_eV_per_atom": -1.813, "band_gap_with_spin_orbit_eV": 1.99, "dimensions_of_bonding": 2, "is_polar": false, "nearest_neighbours_Å": {"V–O": 1.63, "Te–O": 1.86}, "neighbours": {"V": "5 O (1 at 1.63 and 4 at 1.93 to 1.99 Å) [VO₅ square pyramid; 1 more O at 2.65 Å]", "Te": "4 O at 1.86 to 2.18 Å", "O1": "1 V at 1.63 Å", "O2": "1 Te at 1.86 Å and 1 V at 1.93 Å (Te–O–V 124°)", "O3": "2 V at 1.94 and 1.99 Å and 1 Te at 2.04 Å", "O4": "2 Te at 1.95 and 2.18 Å and 1 V at 1.98 Å"}, "shortest_distances_of_other_pairs_Å": {"V–V": 3.64}, "lowest_mixture_of_other_formulas": [{"formula": "V2TeO6", "space_group": "P4_2/mnm", "share_of_atoms": 0.75, "formation_energy_eV_per_atom": -2.041, "structure_is_by_analogy": true}, {"formula": "TeO2", "space_group": "P4_32_12", "share_of_atoms": 0.25, "formation_energy_eV_per_atom": -1.156, "structure_is_from": "the Materials Project"}], "energy_above_that_mixture_meV_per_atom": -2}, "measured": ["Measured at an unlisted temperature: a = 4.379 Å, b = 13.502 Å, c = 5.446 Å and β = 91.72° (Meunier et al., Journal of Solid State Chemistry 6, 67, 1973; COD 1530411). The relaxed volume is 3.6% smaller. In the measured cell, the relaxed fractional coordinates put every atom within 0.12 Å of its measured place.", "Measured: volume 13.41 Å³/atom (diffraction).", "Measured: volume 12.78 Å³/atom (diffraction)."], "notes_on_the_results": {"notes": ["DFT reaches this structure both by itself and after a learned potential has taken the relaxation's first steps. No distortion of lower symmetry was looked for, except any that an order of spins or orbitals brings, so the crystal may be unstable against one.", "Through its 5 O, V shares an edge with 1 Te, and corners with 2 V (V–O–V 135°) and 3 Te. Through its 4 O, Te shares edges with 1 V and 1 Te, and corners with 3 V.", "The strongest bonds, judged by their lengths, form layers, and the shortest contact between those is V–O at 2.65 Å. The longer bonds between the layers would make it count as three-dimensional if all were about 0.1 Å shorter, so calling it layered says little about how firmly the layers hold.", "The crystal lies 15 meV per atom above another structure of this formula, one from the Materials Project in space group P2_1/c too but with its atoms arranged differently. That structure has a formation energy of −1.837 eV per atom and 12.6 Å³ per atom, and is listed with 24 atoms in its primitive cell. On its own mesh of k-points, that structure's gap is 1.3 eV in r²SCAN+U+rVV10 (a full calculation may find another magnetic order, and a gap that differs by about 1 eV).", "The magnetic order is undecided, since the lowest states are too close to rank with confidence.", "The gap depends on the order: in r²SCAN+U+rVV10 and on the same k-points, another state, with opposed spins and no net moment, has a gap that is 0.13 eV wider.", "Occupations of the d shells' natural orbitals, out of 1 for each spin, with U = 1 eV on V: V, majority 0.97, 0.36, 0.29 × 2, 0.25 and minority 0.30, 0.24, 0.23, 0.22, 0.08.", "The electrons with a U may settle in several states, and this is the lowest that a search found in this cell.", "The band gap is indirect, from a point near k = (0.37, 0, −0.4) to a point near k = (0.05, 0, −0.32). Both edges of the gap belong to the majority spin. The least direct gap within one spin lies at a point near k = (0.08, 0, −0.36). Here k is in the reciprocal axes of the conventional cell."]}, "run_times": {"relaxation_and_ground_state": ["The learned potential PET-OMat, first guess at the structure, which DFT may not use (24 atoms): 11 s on 4 vCPUs (AMD EPYC).", "r²SCAN+U+rVV10 single point, 24 runs (spin-polarised): from 7 s (24 atoms, 36 k-points, light settings) to 28 s (96 atoms, 10 k-points, light settings) on 16 vCPUs, summing to 5.5 min.", "r²SCAN+U+rVV10 single point, 3 runs (24 atoms, light settings): from 13 s (36 k-points) to 15 s (18 k-points, spin-polarised) on 4 vCPUs (AMD EPYC), summing to 42 s.", "r²SCAN+U+rVV10 search for the lowest filling of the orbitals, 3 runs (24 atoms, spin-polarised, light settings): from 24 s (12 k-points) to 62 s (10 k-points) on 4 vCPUs, summing to 2.4 min.", "r²SCAN+U+rVV10 relaxation, 9 runs (spin-polarised): from 12 s (24 atoms, 36 k-points, 2 steps) to 2.1 min (96 atoms, 45 k-points, 5 steps) on 16 vCPUs (AMD EPYC), summing to 7.1 min.", "r²SCAN+U+rVV10 single point with band energies, 4 runs (24 atoms, spin-polarised): from 11 s (20 k-points, bands at 19 k-points) to 37 s (180 k-points, bands at 82 k-points) on 16 vCPUs (AMD EPYC), summing to 1.7 min.", "r²SCAN+U+rVV10+SOC single point with band energies (24 atoms, 20 k-points, bands at 19 k-points): 2.1 min on 16 vCPUs (AMD EPYC).", "Together these used 4.6 vCPU-hours."]}}